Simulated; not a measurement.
{"formula": "Rb3Bi2As", "space_group": "C2/c", "property": "orbital make-up of the electronic states", "method": {"name": "r²SCAN+rVV10, with Löwdin's projections of the states", "program": "our DFT code", "known_error": "In our tests on 61 crystals, our DFT code and VASP agreed within 0.05 eV on a centre and 1 point on a share nine times in ten, but another choice of orbitals often changes a share by 10 to 60% of itself, and typically moves a centre by 0.1 eV, or by 0.3 for an early metal's d and 0.7 for a metal's p."}, "notes": ["Our DFT code projects the states on free atoms' orbitals, made orthogonal by Löwdin's method, and our own script averages over energy, so counts and shares are approximate.", "A shell's centre is the mean energy of the middle 80% of its filled states, over all its element's atoms, and its marks are the means around their 10% and 90% points. Its count includes its share of the bonds, so a formally empty shell has one too.", "Energies are from the Fermi level, and states are counted down to −17 eV. A shell may have gaps between its marks, so its centre is a mean and needn't be a level. Weight in a distant band can pull a mark far out, and the centre too.", "Densities of states are of both spins, and are converged to about 5%, except beside narrow peaks and in dips. Those at the Fermi level are averaged over about 0.1 eV, so beside a steep edge they take in its tail.", "The empty d shell of Rb isn't projected on, though those of Ca, Sr and Ba are. So the other atoms' figures take in part of that weight, and can read up to about a fifth higher than they would beside one of those three.", "The rest of the states lies in shells that aren't named, such as most elements' outer s, or in no orbital, as between the atoms. Most metals' empty p shells aren't projected on, so their neighbours' counts and shares take in part of that weight.", "These states are calculated without spin–orbit coupling, which would split Bi 6p and Rb 4p."], "values": {"filled_shells": {"Rb 4p": {"electrons_per_atom": 6.0, "centre_eV": -12.49, "lower_mark_eV": -12.7, "upper_mark_eV": -12.2}, "Bi 6s": {"electrons_per_atom": 1.8, "centre_eV": -10.68, "lower_mark_eV": -12.6, "upper_mark_eV": -8.2}, "Bi 6p": {"electrons_per_atom": 3.7, "centre_eV": -2.12, "lower_mark_eV": -5.1, "upper_mark_eV": -0.5}, "As 4s": {"electrons_per_atom": 1.8, "centre_eV": -10.37, "lower_mark_eV": -12.5, "upper_mark_eV": -7.9}, "As 4p": {"electrons_per_atom": 3.9, "centre_eV": -2.38, "lower_mark_eV": -4.8, "upper_mark_eV": -0.6}}, "states_at_the_fermi_level_per_eV_per_atom": 0.37, "mean_states_per_eV_per_atom_in_ranges_from_the_fermi_level": {"−1.5 to 0 eV": 0.37, "−0.3 to 0 eV": 0.36, "0 to 0.3 eV": 0.28, "0 to 1.5 eV": 0.37}, "shares_at_the_fermi_level_percent": {"Bi 6p": 61, "As 4p": 23, "Bi 6s": 3, "As 4s": 2, "the rest": 11}, "states_at_the_fermi_level_per_eV_per_atom_of_its_element": {"Bi 6s": 0.036, "Bi 6p": 0.67, "As 4s": 0.038, "As 4p": 0.51}}, "structure": {"cell": {"a": 10.77, "b": 12.632, "c": 7.34, "beta": 96.5}, "sites": [["Rb", "4e", 0, 0.1084, 0.25], ["Rb", "8f", 0.1743, 0.3828, 0.0893], ["Bi", "8f", 0.1542, 0.3178, 0.5896], ["As", "4e", 0, 0.8216, 0.25]], "relaxed_in": "r²SCAN+rVV10", "starting_structure": "a calculated one from the Alexandria database"}, "ground_state": {"method": "r²SCAN+rVV10", "program": "our DFT code", "energy_above_hull_meV_per_atom": 50, "magnetic_order": "none"}, "notes_on_the_results": {"notes": ["Within 1.5 eV of the Fermi level the density of states, per eV and atom and averaged over about 0.1 eV, is highest (0.72) at −0.55 eV. It stays above half of that from −0.68 to −0.28 eV. Within 1.5 eV of the Fermi level it is lowest (0.15) at −1.30 eV."]}, "run_times": {"this_property": ["Our DFT code, r²SCAN+rVV10 single point with density of states (12 atoms, 5×5×5 k-mesh, 576-point k-mesh for the density of states): 38 s on 16 vCPUs (AMD EPYC)."]}}